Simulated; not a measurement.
{"series": "Core levels after adsorption of WF6 on amorphous Al₂O₃", "what_changes": "how the surface is ended", "about": "These values are gathered from the members' own records, and the series may have further members that aren't given here. A pair of members is compared in the methods that have both. The methods disagree on it if two put it in opposite orders, each by more than any stated margin, and it's otherwise too close to tell if one is within that margin. Signs are counted likewise. A percentage is null where the mean size is within the margin. Agreement between methods doesn't show that they're right.", "quantities": [{"quantity": "F 1s binding energy from the clean face's vacuum level, in eV", "methods_and_checks": ["Plane-wave PAW DFT in VASP 6.6.1, as the difference of total energies with and without a core hole, corrected on a surface for the hole's periodic images. Each functional takes the same structure, which r²SCAN+rVV10 in our DFT code relaxed, mostly from a learned potential's proposal. Each element's binding energies are tied to one measured line, so the functionals' agreement on their size shows little, and it's their changes between members that test them. The runs have a frozen core, and on our test molecules r²SCAN's 2p shifts of Al, Si, P and S were on average 6 to 7% larger than all-electron PySCF's, by up to 0.6 eV, and some metals' were off by as large a share or more. A small shift whose initial- and final-state parts nearly cancel can be off by a larger one. A member with unlike atoms of an element gives the sort that its note names. Unless the quantity names an element, that atom can be of another element from one member to the next, as the one that binds comes first. Outside metals each face has its own zero, its vacuum level, so a change of binding energy between faces includes that of their potentials, and spectra wouldn't show it as it stands. Members can differ in their site and coverage, and their own records have the known errors."], "members": [{"member": "bare amorphous Al₂O₃", "note": "1s of F in WF6, bonded to W, and to Al of the surface; its own record has a doubt; its sort is unchecked against measurements", "r²SCAN": 692.31, "HSE06": 692.3, "PBEsol": 692.23}, {"member": "amorphous Al₂O₃ with 7.2 F per nm²", "note": "1s of F in WF6, bonded to W, and to Al of the surface; its sort is unchecked against measurements", "r²SCAN": 692.57, "HSE06": 692.6, "PBEsol": 692.48}, {"member": "amorphous Al₂O₃ with 7.2 OH per nm²", "note": "1s of F in WF6, bonded to W, and to Al of the surface; its sort is unchecked against measurements", "r²SCAN": 689.92, "HSE06": 689.84, "PBEsol": 689.85}], "agreement": {"margin": 0.1, "all methods": {"on_each_member's_sign": {"agree": 3, "disagree": 0}, "on_each_pair's_order": {"agree": 3, "disagree": 0}}, "HSE06 against r²SCAN": {"on_each_member's_sign": {"agree": 3, "disagree": 0}, "on_each_pair's_order": {"agree": 3, "disagree": 0}, "mean_difference": -0.02, "mean_absolute_difference_as_percent_of_the_mean_size": 0.0, "mean_absolute_difference_in_changes_between_members_as_percent_of_their_mean_size": 4.2}, "PBEsol against r²SCAN": {"on_each_member's_sign": {"agree": 3, "disagree": 0}, "on_each_pair's_order": {"agree": 3, "disagree": 0}, "mean_difference": -0.08, "mean_absolute_difference_as_percent_of_the_mean_size": 0.0, "mean_absolute_difference_in_changes_between_members_as_percent_of_their_mean_size": 0.8}}}, {"quantity": "shift from free WF6's F bonded to W, in eV", "methods_and_checks": ["Plane-wave PAW DFT in VASP 6.6.1, as the difference of total energies with and without a core hole, corrected on a surface for the hole's periodic images. Each functional takes the same structure, which r²SCAN+rVV10 in our DFT code relaxed, mostly from a learned potential's proposal. Each element's binding energies are tied to one measured line, so the functionals' agreement on their size shows little, and it's their changes between members that test them. The runs have a frozen core, and on our test molecules r²SCAN's 2p shifts of Al, Si, P and S were on average 6 to 7% larger than all-electron PySCF's, by up to 0.6 eV, and some metals' were off by as large a share or more. A small shift whose initial- and final-state parts nearly cancel can be off by a larger one. A member with unlike atoms of an element gives the sort that its note names. Unless the quantity names an element, that atom can be of another element from one member to the next, as the one that binds comes first. Outside metals each face has its own zero, its vacuum level, so a change of binding energy between faces includes that of their potentials, and spectra wouldn't show it as it stands. Members can differ in their site and coverage, and their own records have the known errors."], "members": [{"member": "bare amorphous Al₂O₃", "note": "1s of F in WF6, bonded to W, and to Al of the surface; counted from free WF6's F bonded to W; its own record has a doubt; its sort is unchecked against measurements", "r²SCAN": -1.08, "HSE06": -1.15, "PBEsol": -1.11}, {"member": "amorphous Al₂O₃ with 7.2 F per nm²", "note": "1s of F in WF6, bonded to W, and to Al of the surface; counted from free WF6's F bonded to W; its sort is unchecked against measurements", "r²SCAN": -0.82, "HSE06": -0.86, "PBEsol": -0.86}, {"member": "amorphous Al₂O₃ with 7.2 OH per nm²", "note": "1s of F in WF6, bonded to W, and to Al of the surface; counted from free WF6's F bonded to W; its sort is unchecked against measurements", "r²SCAN": -3.48, "HSE06": -3.62, "PBEsol": -3.49}], "agreement": {"margin": 0.1, "all methods": {"on_each_member's_sign": {"agree": 3, "disagree": 0}, "on_each_pair's_order": {"agree": 3, "disagree": 0}}, "HSE06 against r²SCAN": {"on_each_member's_sign": {"agree": 3, "disagree": 0}, "on_each_pair's_order": {"agree": 3, "disagree": 0}, "mean_difference": -0.0833, "mean_absolute_difference_as_percent_of_the_mean_size": 4.6, "mean_absolute_difference_in_changes_between_members_as_percent_of_their_mean_size": 3.8}, "PBEsol against r²SCAN": {"on_each_member's_sign": {"agree": 3, "disagree": 0}, "on_each_pair's_order": {"agree": 3, "disagree": 0}, "mean_difference": -0.0267, "mean_absolute_difference_as_percent_of_the_mean_size": 1.5, "mean_absolute_difference_in_changes_between_members_as_percent_of_their_mean_size": 1.1}}}, {"quantity": "shift from the substrate's own line, of a surface atom that the species has changed, in eV", "methods_and_checks": ["Plane-wave PAW DFT in VASP 6.6.1, as the difference of total energies with and without a core hole, corrected on a surface for the hole's periodic images. Each functional takes the same structure, which r²SCAN+rVV10 in our DFT code relaxed, mostly from a learned potential's proposal. Each element's binding energies are tied to one measured line, so the functionals' agreement on their size shows little, and it's their changes between members that test them. The runs have a frozen core, and on our test molecules r²SCAN's 2p shifts of Al, Si, P and S were on average 6 to 7% larger than all-electron PySCF's, by up to 0.6 eV, and some metals' were off by as large a share or more. A small shift whose initial- and final-state parts nearly cancel can be off by a larger one. A member with unlike atoms of an element gives the sort that its note names. Unless the quantity names an element, that atom can be of another element from one member to the next, as the one that binds comes first. Outside metals each face has its own zero, its vacuum level, so a change of binding energy between faces includes that of their potentials, and spectra wouldn't show it as it stands. Members can differ in their site and coverage, and their own records have the known errors."], "members": [{"member": "bare amorphous Al₂O₃", "note": "1s of surface O bonded to 2 Al, and to W of the species; its own record has a doubt; its sort is unchecked against measurements", "r²SCAN": 1.12, "HSE06": 1.25, "PBEsol": 1.11}, {"member": "amorphous Al₂O₃ with 7.2 F per nm²", "note": "2p3/2 of surface Al bonded to 3 F and O, and to F of the species; its sort is unchecked against measurements", "r²SCAN": 0.48, "HSE06": 0.49, "PBEsol": 0.43}, {"member": "amorphous Al₂O₃ with 7.2 OH per nm²", "note": "2p3/2 of surface Al bonded to 5 O, and to F of the species; its sort is unchecked against measurements", "r²SCAN": -0.3, "HSE06": -0.31, "PBEsol": -0.3}], "agreement": {"margin": 0.1, "all methods": {"on_each_member's_sign": {"agree": 3, "disagree": 0}, "on_each_pair's_order": {"agree": 3, "disagree": 0}}, "HSE06 against r²SCAN": {"on_each_member's_sign": {"agree": 3, "disagree": 0}, "on_each_pair's_order": {"agree": 3, "disagree": 0}, "mean_difference": 0.0433, "mean_absolute_difference_as_percent_of_the_mean_size": 7.9, "mean_absolute_difference_in_changes_between_members_as_percent_of_their_mean_size": 9.9}, "PBEsol against r²SCAN": {"on_each_member's_sign": {"agree": 3, "disagree": 0}, "on_each_pair's_order": {"agree": 3, "disagree": 0}, "mean_difference": -0.02, "mean_absolute_difference_as_percent_of_the_mean_size": 3.2, "mean_absolute_difference_in_changes_between_members_as_percent_of_their_mean_size": 3.5}}}, {"quantity": "W 4f7/2 binding energy from the clean face's vacuum level, in eV", "methods_and_checks": ["Plane-wave PAW DFT in VASP 6.6.1, as the difference of total energies with and without a core hole, corrected on a surface for the hole's periodic images. Each functional takes the same structure, which r²SCAN+rVV10 in our DFT code relaxed, mostly from a learned potential's proposal. Each element's binding energies are tied to one measured line, so the functionals' agreement on their size shows little, and it's their changes between members that test them. The runs have a frozen core, and on our test molecules r²SCAN's 2p shifts of Al, Si, P and S were on average 6 to 7% larger than all-electron PySCF's, by up to 0.6 eV, and some metals' were off by as large a share or more. A small shift whose initial- and final-state parts nearly cancel can be off by a larger one. A member with unlike atoms of an element gives the sort that its note names. Unless the quantity names an element, that atom can be of another element from one member to the next, as the one that binds comes first. Outside metals each face has its own zero, its vacuum level, so a change of binding energy between faces includes that of their potentials, and spectra wouldn't show it as it stands. Members can differ in their site and coverage, and their own records have the known errors."], "members": [{"member": "amorphous Al₂O₃ with 7.2 F per nm²", "note": "4f7/2 of W in WF6, bonded to 6 F, and to O of the surface; its own record has a doubt; its sort is unchecked against measurements. Its energy was slow to settle, probably as electrons drifted into a level that the hole pulls down, so every functional's value may include some or all of that transfer.", "r²SCAN": 44.33, "HSE06": 44.93, "PBEsol": 43.69}, {"member": "amorphous Al₂O₃ with 7.2 OH per nm²", "note": "4f7/2 of W in WF6, bonded to 6 F, and to O of the surface; its own record has a doubt; its sort is unchecked against measurements. Its energy was slow to settle, probably as electrons drifted into a level that the hole pulls down, so every functional's value may include some or all of that transfer.", "r²SCAN": 41.81, "HSE06": 42.31, "PBEsol": 41.21}], "agreement": {"margin": 0.1, "all methods": {"on_each_member's_sign": {"agree": 2, "disagree": 0}, "on_each_pair's_order": {"agree": 1, "disagree": 0}}, "HSE06 against r²SCAN": {"on_each_member's_sign": {"agree": 2, "disagree": 0}, "on_each_pair's_order": {"agree": 1, "disagree": 0}, "mean_difference": 0.55, "mean_absolute_difference_as_percent_of_the_mean_size": 1.3, "mean_absolute_difference_in_changes_between_members_as_percent_of_their_mean_size": 4.0}, "PBEsol against r²SCAN": {"on_each_member's_sign": {"agree": 2, "disagree": 0}, "on_each_pair's_order": {"agree": 1, "disagree": 0}, "mean_difference": -0.62, "mean_absolute_difference_as_percent_of_the_mean_size": 1.4, "mean_absolute_difference_in_changes_between_members_as_percent_of_their_mean_size": 1.6}}}, {"quantity": "shift from free WF6's W bonded to 6 F, in eV", "methods_and_checks": ["Plane-wave PAW DFT in VASP 6.6.1, as the difference of total energies with and without a core hole, corrected on a surface for the hole's periodic images. Each functional takes the same structure, which r²SCAN+rVV10 in our DFT code relaxed, mostly from a learned potential's proposal. Each element's binding energies are tied to one measured line, so the functionals' agreement on their size shows little, and it's their changes between members that test them. The runs have a frozen core, and on our test molecules r²SCAN's 2p shifts of Al, Si, P and S were on average 6 to 7% larger than all-electron PySCF's, by up to 0.6 eV, and some metals' were off by as large a share or more. A small shift whose initial- and final-state parts nearly cancel can be off by a larger one. A member with unlike atoms of an element gives the sort that its note names. Unless the quantity names an element, that atom can be of another element from one member to the next, as the one that binds comes first. Outside metals each face has its own zero, its vacuum level, so a change of binding energy between faces includes that of their potentials, and spectra wouldn't show it as it stands. Members can differ in their site and coverage, and their own records have the known errors."], "members": [{"member": "amorphous Al₂O₃ with 7.2 F per nm²", "note": "4f7/2 of W in WF6, bonded to 6 F, and to O of the surface; counted from free WF6's W bonded to 6 F; its own record has a doubt; its sort is unchecked against measurements. Its energy was slow to settle, probably as electrons drifted into a level that the hole pulls down, so every functional's value may include some or all of that transfer.", "r²SCAN": -1.54, "HSE06": -1.51, "PBEsol": -1.49}, {"member": "amorphous Al₂O₃ with 7.2 OH per nm²", "note": "4f7/2 of W in WF6, bonded to 6 F, and to O of the surface; counted from free WF6's W bonded to 6 F; its own record has a doubt; its sort is unchecked against measurements. Its energy was slow to settle, probably as electrons drifted into a level that the hole pulls down, so every functional's value may include some or all of that transfer.", "r²SCAN": -4.06, "HSE06": -4.13, "PBEsol": -3.97}], "agreement": {"margin": 0.1, "all methods": {"on_each_member's_sign": {"agree": 2, "disagree": 0}, "on_each_pair's_order": {"agree": 1, "disagree": 0}}, "HSE06 against r²SCAN": {"on_each_member's_sign": {"agree": 2, "disagree": 0}, "on_each_pair's_order": {"agree": 1, "disagree": 0}, "mean_difference": -0.02, "mean_absolute_difference_as_percent_of_the_mean_size": 1.8, "mean_absolute_difference_in_changes_between_members_as_percent_of_their_mean_size": 4.0}, "PBEsol against r²SCAN": {"on_each_member's_sign": {"agree": 2, "disagree": 0}, "on_each_pair's_order": {"agree": 1, "disagree": 0}, "mean_difference": 0.07, "mean_absolute_difference_as_percent_of_the_mean_size": 2.5, "mean_absolute_difference_in_changes_between_members_as_percent_of_their_mean_size": 1.6}}}]}